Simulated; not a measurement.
{"formula": "La2IrAgZn", "space_group": "P2_1/m", "property": "surface energy and work function", "of": {"face": "(1 0 0)", "termination": "Zn, with Ag at 0.80 Å beneath it as cut"}, "method": {"name": "r²SCAN on a slab", "program": "dft", "known_error": "In our r²SCAN tests, work functions were 0.2 eV too low on average and up to 0.7 (37 faces of 16 crystals), and five elements' mean surface energies within 21% of measurement; compounds' are untested."}, "notes": ["The surface stress is rough: in our test on one face of a metal, it went from 0.8 to 1.9 N/m with the mesh and the thickness.", "The slab is bare and stoichiometric. A learned potential (PET-OMat) chose its cut and starting positions, from which r²SCAN relaxed it. A reconstruction may have been missed, and no other thickness was tried.", "The values leave out spin–orbit coupling."], "structure": {"cell": {"a": 7.728, "b": 4.34, "c": 7.829, "beta": 109.48}, "sites": [["La", "2e", 0.1309, 0.25, 0.3507], ["La", "2e", 0.2767, 0.25, 0.9573], ["Ir", "2e", 0.8697, 0.25, 0.8926], ["Ag", "2e", 0.6592, 0.25, 0.3405], ["Zn", "2e", 0.5487, 0.25, 0.661]], "relaxed_in": "r²SCAN", "starting_structure": "a calculated one from the Alexandria database", "slab": {"atoms": 20, "thickness_A": 14.6, "surface_cell": {"a": 4.34, "b": 7.83, "gamma": 90.0}}}, "values": {"surface_energy_J_per_m2": 0.82, "work_function_eV": 3.49, "tensile_surface_stress_averaged_over_directions_N_per_m": -0.1, "outer_atoms_move_out_from_slab_middle_A": {"Zn": -0.22}}, "ground_state": {"method": "r²SCAN", "program": "dft", "energy_above_hull_meV_per_atom": 35, "magnetic_order": "none"}, "notes_on_the_results": {"notes": ["The cut breaks 11.8 Ag–Zn (2.70 Å), 11.8 La–Zn (3.33 to 3.61 Å), 5.9 La–Ag (3.44 Å), 5.9 La–La (3.94 Å) and 5.9 Zn–Zn (3.22 Å) bonds per nm², for the two new faces together."]}, "run_times": {"this_property": ["The learned potential PET-OMat, first guess at the structure, which DFT may not use (10 atoms): 7 s on 4 vCPUs (AMD EPYC).", "The learned potential PET-OMat, screening and relaxations of candidate slabs, 3 runs (at most 112 atoms): from 27 s (1 face) to 3.9 min (14 faces) on 16 vCPUs (AMD EPYC), summing to 4.9 min.", "r²SCAN relaxation in a fixed cell, 3 runs (20 atoms, 45 k-points, cell with vacuum): from 24 s (6 steps) to 68 s (5 steps) on 16 vCPUs, summing to 1.9 min.", "r²SCAN single point, 6 runs: from 15 s (10 atoms, 819 k-points) to 85 s (20 atoms, 91 k-points, cell with vacuum) on 16 vCPUs, summing to 3.0 min.", "Together these used 2.6 vCPU-hours.", "These runs were for 3 cuts of its faces together."]}}